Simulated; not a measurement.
{"what": "The least recoil energy that knocks Cl off a surface, as in sputtering and in the ion step of plasma atomic layer etching", "surface": "a rearranged form of bare monoclinic HfO₂(001), then modified (O replaced by 2 Cl: 3 in the cell, or 2.8 per nm²)", "kick": "It's given to the Cl atom, along the outward normal.", "series": "Other records change the material, its ending, the modifier, its coverage, the kicked atoms or the angle.", "method": "Born–Oppenheimer molecular dynamics in plane-wave PAW DFT, with r²SCAN in VASP, a cutoff of 400 eV and no dipole correction. It has Γ alone, Gaussian smearing of 0.08 eV, whose free energy it follows, and the PAW files Cl, Hf_pv and O.", "search": "The kicked atoms are given one common velocity, and the rest start still, at 0 K. Velocity Verlet moves them on VASP's forces, with no thermostat and a time step that keeps each move under about 0.1 Å. As bonds stretch, the electrons are solved again from spin-polarised starts, and a lower state is taken. A trial near the threshold then goes back to about where that state became the lower. The energy that it still gains is added to the outward motion of the kicked atoms and their ligands. A trial ends once the leading atom has turned back, or has come clear, with whatever it carries, by 2.5 Å more than the covalent radii's sum and at least 4 Å, or by 0.8 Å less once it's over the whole slab and pulled by under 0.2 eV/Å. One that does neither in 1.6 ps or 700 steps, or that nears the slab's next image, counts as not leaving. One that is clear counts as leaving if it has energy to spare. That is its kinetic energy along the normal, less the binding that remains and the numerical drift of the total energy, of which a hot molecule, or one with atoms that weren't kicked, is charged only its rise's share. The binding comes from the slab and the fragment calculated apart, each neutral and as it stands. Kicks are tried until one that takes it off and one that doesn't lie within 6%. That assumes that a stronger kick never does less, which can fail where the atom runs into others or can take them with it. Where that seemed likely, a weaker kick was tried too.", "limits": "This is one site and one direction, and counts only the first flight. What leaves is taken to be neutral, and the electrons stay in their lowest state that was found. Their total spin is free to change, which a real flight may be too quick for, and would then cost more. There are no vibrations, which would spread the threshold, and no spin–orbit coupling, which would lower it for a heavy open-shell atom. It isn't the ion energy at which sputtering begins, since an ion passes on only part of its energy, and that has to be turned outwards.", "check_against_measurements": "Three thresholds in r²SCAN were checked against electron-beam damage. A threshold's largest part is the energy to free an atom, which was checked by 24 elements' cohesive energies, without zero-point or spin–orbit terms. In r²SCAN those are a mean of 0.36 eV (6%) off, and the differences between elements 0.51 eV (25%), of which 94% have the right sign. The three thresholds meet the marks that were set beforehand, and those differences miss theirs, of 20%. Neither check has a surface of this sort, so it's unchecked.", "slab": "Hf₃₂Cl₆O₆₁, over 106 Å². The slab was cut from the bulk crystal, with 4 trilayers, of which the lowest is held. Its back is bare and relaxed. All that, and any count in its name, describes the surface as it was first made. A further search with nothing added, on learned potentials and then in DFT, found a rearranged form, which is the start here. Its energy against the first, in eV a cell, is -0.35 in r²SCAN+rVV10, -0.07 in RPBE and -0.15 in rev-vdW-DF2. Back bonds broken: 2 Hf–O. New ones: 2 Hf–O. A real surface needn't have this form. The modified layer is the lowest, in r²SCAN+rVV10 in our DFT code, of those that learned potentials proposed after 6,129 trial structures. A plasma leaves a layer that is less ordered, and often thicker. Its lattice is r²SCAN+rVV10's, from our DFT code. Its free atoms were relaxed in r²SCAN in VASP, to a largest force of 0.04 eV/Å.", "threshold_in_r²SCAN": {"eV": 7.31, "between_eV": [7.173, 7.568], "found": "where the spare energy vanishes, by interpolation", "the_Cl_leaves_just_above_it_as": "Cl", "ratio_to_the_frozen_removal_energy": 1.27}, "doubts": ["Some of these results are doubtful; see the notes after them."], "the_kicked_atoms": {"about": "In r²SCAN, before the kick. Bonds are judged by distance, up to 1.25 times the covalent radii's sum, but none is counted between a compound's cations, and only one for an H on a non-metal. Bader's charges scatter by about 0.1 e between like atoms.", "kicked_mass_Da": 35.5, "depth_of_the_Cl_under_the_highest_atom_Å": 2.26, "bonds_to_the_rest_Å": {"Cl–Hf": [2.57, 2.89, 3.1]}, "Bader_charges_e": {"the_kicked_Cl": -0.71, "mean_of_the_atoms_that_hold_it": {"Hf": 2.55}}, "the_slab's_gap_on_these_k_points_eV": 4.29}, "frozen_removal_energy": {"about": "The energy to take the kicked atoms far away with every atom frozen, theirs and the slab's, as single points on the r²SCAN structure. The slab and the free atoms are each neutral, and each the lowest that a few starting spins led to. The other methods start from r²SCAN's electronic states, and only rVV10 has long-range dispersion. Nothing relaxes, so it's more than a desorption energy.", "eV": {"r²SCAN": 5.77, "r²SCAN+rVV10": 5.94, "PBEsol": 5.82, "RPBE": 5.05, "HSE06": 5.61}, "the_methods": "agree that it costs energy", "spread_eV": 0.89, "spread_%_of_r²SCAN's": 15.4, "moments_in_r²SCAN_μB": {"free Cl": 1, "the slab that is left": 1.0}}, "trials_in_r²SCAN": [{"kick_eV": 7.173, "outcome": "Cl comes clear, but would fall back", "after_fs": 122, "steps_calculated": 55, "highest_rise_Å": 4.72, "kinetic_energy_along_the_normal_eV": 0.98, "binding_that_remains_eV": 1.1, "spare_eV": -0.18, "gained_by_changes_of_spin_state_eV": 0.02, "drift_of_the_total_energy_%_of_the_kick": 0.9}, {"kick_eV": 7.568, "outcome": "Cl leaves", "after_fs": 110, "steps_calculated": 53, "highest_rise_Å": 4.68, "kinetic_energy_along_the_normal_eV": 1.46, "binding_that_remains_eV": 1.06, "spare_eV": 0.34, "gained_by_changes_of_spin_state_eV": 0.02, "drift_of_the_total_energy_%_of_the_kick": 0.8}, {"kick_eV": 8.378, "outcome": "Cl leaves", "after_fs": 97, "steps_calculated": 53, "highest_rise_Å": 4.71, "kinetic_energy_along_the_normal_eV": 2.35, "binding_that_remains_eV": 0.99, "spare_eV": 1.3, "gained_by_changes_of_spin_state_eV": 0.03, "drift_of_the_total_energy_%_of_the_kick": 0.7}], "the_slowest_flight_that_left": {"about": "In r²SCAN, after the kick of 7.568 eV. The rise, the kinetic energy and the pull are along the normal, for the centre of mass of the kicked atoms with any ligands that hung on them, less any that have broken away. Their moment is that within the PAW spheres, which hold only part of it.", "columns": ["fs", "rise_Å", "kinetic_energy_eV", "the_cell's_potential_energy_eV", "pull_back_eV_per_Å", "moment_μB"], "rows": [[8.37, 0.53, 7.21, 0.35, 1.24, 0.0], [17.2, 1.07, 6.29, 1.23, 2.11, 0.0], [25.15, 1.52, 5.28, 2.15, 2.33, 0.0], [35.73, 2.05, 4.12, 3.09, 1.92, 0.0], [47.66, 2.58, 3.24, 3.72, 1.41, 0.0], [58.66, 3.02, 2.68, 4.15, 1.15, 0.0], [73.26, 3.55, 2.13, 4.68, 0.93, 0.0], [89.57, 4.07, 1.74, 5.16, 0.6, 0.23], [104.3, 4.51, 1.52, 5.46, 0.41, 0.28]], "hardest_pull_eV_per_Å": 2.33, "at_a_rise_of_Å": 1.43, "as_Cl_comes_clear": {"angle_from_the_normal_deg": 12, "kinetic_energy_of_its_sideways_motion_eV": 0.07, "kinetic_energy_of_the_slab_eV": 0.57, "largest_move_of_an_atom_of_the_slab_Å": 1.05}}, "least_energy_of_a_particle_that_could_give_the_kick": {"about": "By the kinematics of one elastic head-on collision, from the r²SCAN threshold. They hold only for one direct hit from behind the atom, as by an electron that has crossed a thin foil, and aren't thresholds for a plasma's ions.", "an_ion_eV": {"He": 20.0, "Ne": 7.91, "Ar": 7.34, "Kr": 8.75, "Xe": 10.9}, "an_electron_keV": 107.0}, "tests_of_the_method": {"The frozen removal energy in r²SCAN on a shifted 2×2 mesh": {"eV": 5.88, "difference_eV": 0.12, "difference_%": 2.0}}, "structure": {"about": "In Å, with atoms counted from 0.", "cell": [[10.179, 0.0, 0.0], [0.0, 10.368, 0.0], [0.0, 0.0, 26.4]], "symbols": ["O", "O", "O", "O", "O", "O", "O", "O", "Hf", "Hf", "Hf", "Hf", "Hf", "Hf", "Hf", "Hf", "O", "O", "O", "O", "O", "O", "O", "O", "O", "O", "O", "O", "O", "O", "O", "O", "Hf", "Hf", "Hf", "Hf", "Hf", "Hf", "Hf", "Hf", "O", "O", "O", "O", "O", "O", "O", "O", "O", "O", "O", "O", "O", "O", "O", "O", "Hf", "Hf", "Hf", "Hf", "Hf", "Hf", "Hf", "Hf", "O", "O", "O", "O", "O", "O", "O", "O", "O", "O", "O", "O", "O", "O", "O", "O", "Hf", "Hf", "Hf", "Hf", "Hf", "Hf", "Hf", "Hf", "O", "O", "O", "O", "O", "Cl", "Cl", "Cl", "Cl", "Cl", "Cl"], "positions": [[4.043, 3.686, 2.0], [4.043, 8.87, 2.0], [9.132, 3.686, 2.0], [9.132, 8.87, 2.0], [1.29, 1.035, 2.263], [1.29, 6.219, 2.263], [6.38, 1.035, 2.263], [6.38, 6.219, 2.263], [2.806, 4.949, 2.895], [2.806, 10.134, 2.895], [7.896, 4.949, 2.895], [7.896, 10.134, 2.895], [0.106, 2.399, 3.099], [0.106, 7.583, 3.099], [5.196, 2.399, 3.099], [5.196, 7.583, 3.099], [1.55, 3.67, 3.667], [1.55, 8.854, 3.667], [6.64, 3.67, 3.667], [6.64, 8.854, 3.667], [3.633, 1.3, 3.998], [3.633, 6.484, 3.998], [8.723, 1.3, 3.998], [8.723, 6.484, 3.998], [3.928, 3.982, 4.572], [3.922, 9.155, 4.584], [9.012, 3.985, 4.589], [9.01, 9.163, 4.555], [0.854, 1.621, 5.01], [0.855, 6.802, 5.011], [5.96, 1.598, 4.994], [5.95, 6.794, 5.003], [2.476, 2.805, 5.44], [2.476, 7.99, 5.46], [7.575, 2.803, 5.459], [7.567, 7.995, 5.45], [4.762, 0.218, 5.825], [4.756, 5.408, 5.82], [9.831, 0.209, 5.81], [9.846, 5.414, 5.845], [1.274, 4.217, 6.246], [1.26, 9.383, 6.252], [6.351, 4.205, 6.244], [6.313, 9.32, 6.309], [3.171, 1.286, 6.707], [3.183, 6.472, 6.748], [8.27, 1.264, 6.709], [8.249, 6.477, 6.758], [3.612, 3.827, 7.126], [3.574, 8.995, 7.167], [8.707, 3.781, 7.166], [8.711, 9.011, 7.085], [0.405, 0.916, 7.713], [0.419, 6.129, 7.714], [5.51, 0.971, 7.65], [5.532, 6.161, 7.72], [2.069, 4.971, 8.042], [2.042, 10.128, 8.057], [7.186, 4.916, 8.068], [7.205, 10.157, 8.075], [4.32, 2.374, 8.409], [4.347, 7.587, 8.493], [9.402, 2.318, 8.536], [9.263, 7.565, 8.506], [0.927, 3.495, 8.835], [0.792, 8.717, 8.874], [5.992, 3.475, 8.819], [5.713, 9.017, 8.994], [2.794, 1.293, 9.311], [2.83, 6.453, 9.436], [7.739, 1.37, 9.279], [7.913, 6.271, 9.421], [3.28, 3.964, 9.725], [3.089, 9.14, 9.794], [8.357, 3.835, 9.749], [8.1, 8.949, 9.578], [5.064, 1.675, 10.42], [5.206, 6.945, 10.368], [0.03, 1.709, 10.503], [-0.036, 6.787, 10.356], [1.665, 2.954, 10.704], [1.583, 7.867, 10.554], [6.786, 2.714, 10.614], [6.509, 8.425, 10.79], [3.761, 0.291, 10.977], [4.189, 5.298, 10.984], [10.392, 0.526, 12.14], [8.999, 5.275, 11.015], [0.53, 4.391, 11.366], [0.814, 9.121, 11.832], [2.172, 1.183, 11.871], [5.831, 4.377, 11.218], [5.155, 9.494, 11.708], [2.979, 6.986, 12.508], [8.142, 3.477, 12.698], [10.4, 1.116, 14.407], [3.214, 3.774, 12.719], [7.837, 0.238, 12.146], [7.77, 6.962, 12.518]], "held_atoms": [0, 1, 2, 3, 4, 5, 6, 7, 8, 9, 10, 11, 12, 13, 14, 15, 16, 17, 18, 19, 20, 21, 22, 23], "kicked_atoms": [97], "direction_of_the_kick": [0, 0, 1], "moves_of_over_0.2_Å_by_the_end_of_the_trial_at_7.568_eV": {"O 78": [-0.07, -0.02, 0.19], "Hf 86": [0.03, 0.05, 0.23], "O 92": [0.31, 0.21, -0.14], "Cl 94": [-0.03, -0.35, -0.05], "Cl 95": [0.98, 0.39, -0.09], "Cl 97": [-0.09, -0.49, 4.68]}}, "notes_on_the_results": {"doubts": ["At 7.173 eV much binding remained where the trajectory stopped, 1.10 eV (15% of the kick). That usually means that the fragment still shares charge with the slab, which r²SCAN exaggerates. Any further loss to the slab is neglected."]}, "run_times": ["r²SCAN relaxation in VASP (99 atoms): 942 s on 16 vCPUs (AMD EPYC).", "single point in VASP (r²SCAN), 7 runs (98 to 99 atoms): 172 to 1,562 s each on 16 vCPUs (AMD EPYC, Intel Xeon).", "single points of a free atom or molecule in VASP, in several spin states (r²SCAN) (1 atoms): 31 s on 16 vCPUs (AMD EPYC).", "a leg of a r²SCAN trajectory in VASP, 6 runs (99 atoms): 2,703 to 5,177 s each on 16 vCPUs (AMD EPYC).", "single points in VASP (r²SCAN, r²SCAN+rVV10, PBEsol, RPBE), 2 runs (98 to 99 atoms): 265 to 482 s each on 16 vCPUs (AMD EPYC, Intel Xeon).", "single points of a free atom or molecule in VASP, in several spin states (r²SCAN, r²SCAN+rVV10, PBEsol, RPBE) (1 atoms): 41 s on 16 vCPUs (AMD EPYC).", "r²SCAN single point in VASP, with Bader's charges by critic2 (99 atoms): 238 s on 16 vCPUs (AMD EPYC).", "single points in VASP (r²SCAN, HSE06), 2 runs (98 to 99 atoms): 1,044 to 1,630 s each on 16 vCPUs (AMD EPYC).", "single points of a free atom or molecule in VASP, in several spin states (r²SCAN, HSE06) (1 atoms): 42 s on 16 vCPUs (Intel Xeon)."]}